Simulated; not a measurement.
{"formula": "Ca2Si5N8", "space_group": "Cc", "property": "surface energy and band edges", "of": {"face": "(2 0 -1)", "terminations": ["Si, with 2 N at 0.13 Å beneath it as cut", "CaN, with Ca at 0.19 Å beneath it as cut"]}, "method": {"name": "r²SCAN on a slab", "program": "dft"}, "notes": ["The slab's two sides differ, so its energy and stress are their means, and any pair of numbers is in the order of the terminations.", "The slab is bare and stoichiometric. A learned potential (PET-OMat) chose its cut.", "The remaining notes are on the crystal's structure and ground state.", "The gap in r²SCAN is typically 20 to 30% too narrow, by our tests."], "caution": "Some of these results are doubtful; see the notes after them.", "structure": {"cell": {"a": 14.338, "b": 5.599, "c": 9.679, "beta": 111.99}, "sites": [["Ca", "4a", 0, 0.2361, 0], ["Ca", "4a", 0.1093, 0.2464, 0.6957], ["Si", "4a", 0.0571, 0.1941, 0.3511], ["Si", "4a", 0.2538, 0.0034, 0.061], ["Si", "4a", 0.2552, 0.2904, 0.3159], ["Si", "4a", 0.3549, 0.4977, 0.124], ["Si", "4a", 0.3618, 0.208, 0.866], ["N", "4a", 0.1283, 0.0098, 0.4944], ["N", "4a", 0.1306, 0.3437, 0.271], ["N", "4a", 0.2949, 0.258, 0.1677], ["N", "4a", 0.295, 0.017, 0.4138], ["N", "4a", 0.3027, 0.2476, 0.6737], ["N", "4a", 0.3331, 0.4859, 0.9329], ["N", "4a", 0.4803, 0.4968, 0.7155], ["N", "4a", 0.4861, 0.1395, 0.9275]], "relaxed_in": "r²SCAN", "starting_structure": "a calculated one from the Materials Project", "slab": {"atoms": 90, "thickness_A": 20.0, "surface_cell": {"a": 5.6, "b": 10.05, "gamma": 73.8}}}, "values": {"mean_surface_energy_J_per_m2": null, "ionisation_energy_eV": null, "electron_affinity_eV": null}, "ground_state": {"method": "r²SCAN", "program": "dft", "energy_above_hull_meV_per_atom": 0, "magnetic_order": "none"}, "notes_on_the_results": {"notes": ["As cut, the slab has an electric field inside, from a polar cut or from charge that passes between its sides, and it wasn't relaxed. Another termination of this face needn't have one. Such a field tilts a slab's levels, and makes its energy depend on its thickness. So its figures are unreliable, and none is given as a value.", "The cut breaks 9.3 Si–N (1.70 to 1.76 Å) and 5.6 Ca–N (2.38 to 2.64 Å) bonds per nm², besides 3.7 Ca–N (3.07 to 3.15 Å) contacts, for the two new faces together."], "on_the_method": {"known_error": "None applies, since it gives no value."}}, "run_times": {"this_property": ["The learned potential PET-OMat, first guess at the structure, which DFT may not use (30 atoms): 14 s on 4 vCPUs (Intel Xeon).", "The learned potential PET-OMat, screening and relaxations of candidate slabs, 5 runs: from 2.2 min (at most 128 atoms, 1 face) to 13 min (at most 128 atoms, 12 faces) on 16 vCPUs, summing to 28 min.", "r²SCAN single point, 18 runs: from 17 s (60 atoms, 4 k-points, cell with vacuum) to 9.4 min (150 atoms, 48 k-points, cell with vacuum) on 16 vCPUs (AMD EPYC), summing to 43 min.", "r²SCAN single point, 4 runs (30 atoms): from 29 s (36 k-points) to 42 s (45 k-points) on 4 vCPUs (AMD EPYC), summing to 2.3 min.", "r²SCAN relaxation in a fixed cell, 5 runs (cell with vacuum): from 36 s (60 atoms, 9 k-points, 7 steps) to 4.8 min (90 atoms, 35 k-points, 8 steps) on 16 vCPUs (AMD EPYC), summing to 8.6 min.", "HSE06 single point with band energies (30 atoms, 20 k-points, bands at 3 k-points): 49 s on 16 vCPUs (AMD EPYC).", "r²SCAN single point with band energies, 2 runs (30 atoms, bands at 1 k-point): 21 s (20 k-points) and 22 s (30 k-points) on 4 vCPUs (AMD EPYC).", "r²SCAN single point with band energies (90 atoms, 9 k-points, bands at 17 k-points, cell with vacuum): 1.7 min on 16 vCPUs (AMD EPYC).", "HSE06 single point, 2 runs (60 atoms, cell with vacuum): 10 min (4 k-points) and 26 min (12 k-points) on 16 vCPUs (AMD EPYC).", "Together these used 31 vCPU-hours.", "These runs were for 4 cuts of its faces together."]}}